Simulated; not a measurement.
{"formula": "CaMg4Pd15", "space_group": "P4/mmm", "property": "optical response and colour of a metal", "method": {"name": "r²SCAN", "program": "dft", "known_error": "In our tests on 21 metals, its reflectance near 633 nm missed the measured one by 4 percentage points in the median, but by 19 to 28 in copper, TiN and AuAl₂, and in an earlier test by 38 in VN."}, "notes": ["The spectrum is that of independent particles, without local fields or spin–orbit coupling. The free electrons' damping isn't calculated, but taken as 0.1 eV. The transitions between bands are smeared by 0.1 eV, and their lifetimes, which would smooth peaks and dips, are left out.", "A reflectance is a flat surface's at normal incidence, and the colour is that of its mirror reflection in daylight. They and ε are means over polarisations. The film is free-standing and has that mean ε, and the sunlight is AM1.5G. The sphere is far smaller than the wavelength, and a value for a range is a mean over photon energy. The dip is the lowest clear local minimum from 390 to 750 nm, and its place is only rough.", "The lowest plasmon is taken as the first energy at which ε₁ rises through zero with an ε₂ under 2, or under 5 if that zero is sharp."], "values": {"unscreened_plasma_energy_of_free_electrons_eV": 4.78, "least_unscreened_plasma_energy_over_polarisations_eV": 4.38, "polarisation_of_plasmon_and_onset": "across c", "lowest_plasmon_eV": null, "interband_onset_eV": null, "reflectance_percent": {"450 nm": 57, "550 nm": 57, "633 nm": 55, "650 nm": 56}, "permittivity_at_633_nm": {"ε1": -3.9, "ε2": 16}, "dip_in_reflectance": {"wavelength_nm": 620, "reflectance_percent": 55}, "interband_ε2": {"0.5 eV": 64, "0.75 eV": 45, "1 eV": 31, "1.25 eV": 22, "1.5 eV": 18, "2 eV": 16, "3 eV": 11, "5 eV": 5.0}, "plasmonic_quality_−ε1/ε2_at_633_nm": 0.25, "colour_CIELAB": {"L*": 80, "a*": 0, "b*": -1, "C*": 1}, "sunlight_absorbed_by_an_opaque_piece_percent": 35, "daylight_through_a_10_nm_film_percent": 26, "width_of_hyperbolic_range_eV": 0.0, "absorption_of_a_small_sphere_in_water_um2_per_um3": {"400 to 700 nm": 18, "700 to 1350 nm": 5.6}, "mean_interband_ε2_from_800_to_2500_nm": 33}, "structure": {"cell": {"a": 3.977, "c": 19.693}, "sites": [["Ca", "1a", 0, 0, 0], ["Mg", "2g", 0, 0, 0.206], ["Mg", "2g", 0, 0, 0.402], ["Pd", "1c", 0.5, 0.5, 0], ["Pd", "2e", 0, 0.5, 0.5], ["Pd", "2h", 0.5, 0.5, 0.2061], ["Pd", "2h", 0.5, 0.5, 0.4022], ["Pd", "4i", 0, 0.5, 0.1086], ["Pd", "4i", 0, 0.5, 0.3042]], "relaxed_in": "r²SCAN", "starting_structure": "a calculated one from the Alexandria database"}, "ground_state": {"method": "r²SCAN", "program": "dft", "energy_above_hull_meV_per_atom": 20, "magnetic_order": "none"}, "notes_on_the_results": {"notes": ["The free electrons' plasma energy is 4.78 eV (5.0 across c and 4.4 along c). The plasmon is given for light polarised across c, where the crystal conducts best. That polarisation's ε₁ first rises through zero at 7.59 eV, but with an ε₂ of 2.2 that is too damped to count as a plasmon. With such a loss a zero counts only if its width is under a fifth of its energy, and this one's width is 3.84 eV. That polarisation has no plasmon up to 24 eV.", "For light polarised across c, the ε₂ of the transitions between bands is already over 1 at 0.3 eV, the lowest energy that is looked at, so no onset is given.", "The absorption of a small sphere of it in water has no strong, clear peak between 0.5 and 5 eV, but rises to 98 μm² per μm³ by 5 eV. The sphere's plasmon needs ε₁ near −3.5 and a small ε₂.", "From 7.42 eV to 7.59 eV, ε₁ is negative for one polarisation and positive for another. But to count as hyperbolic it has to be larger in size than ε₂ in both, and no such range is 0.05 eV wide. Within that stretch it comes nearest at 7.52 eV, where ε is −0.10 + 2.2i across c and 0.10 + 2.4i along c."]}, "run_times": {"this_property": ["r²SCAN single point with independent-particle optics (20 atoms, 256 k-points, 128-point k-mesh for the optics, 337 bands, k·p interpolation between the k-points): 8.0 min on 4 vCPUs (Intel Xeon)."]}}